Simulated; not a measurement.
{"formula": "Mg2Al4Si5O18", "space_group": "Cccm", "property": "point defect", "of": {"defect": "Mg vacancy"}, "method": {"name": "DD-RSH-CAM supercell at one k-point, with the atoms held where r²SCAN left them after a search in PBEsol, and corrected for its size", "program": "VASP 6.6.1, with our DFT code for the band gap and the permittivities, and pydefect 0.10.1 for the correction", "known_error": "This sort of defect wasn't checked systematically, but donors' levels deeper than 0.1 eV were 0.4 eV from measured ones on average, and anion vacancies' 0.2 eV."}, "notes": ["Charges from +2 to −2 were calculated, in a supercell of 116 atoms whose images lie 9.7 Å apart. There, at one mean-value k-point, away from Γ, VASP relaxed 39 defect structures with PBEsol, and then, with r²SCAN, the best at each charge that the defect held. A relaxation stops, often at its first step in the second functional, once it is predicted to gain under 4 meV more in the first or 8 meV in the second, and that gain is counted. One that runs out of steps may have up to 50 meV left. The size correction (after Kumagai and Oba) uses a static permittivity of 4.4 to 5.0 by axis.", "VASP then ran DD-RSH-CAM on four of the defect's structures and on the perfect cell, with the atoms held. Those are the states that were stable in r²SCAN or might become so, and the hybrid hasn't tested any other charge. The valence-band top is the perfect cell's highest level, moved by r²SCAN's step from its k-point to the true top, and the gap of 9.9 eV is DD-RSH-CAM's by our DFT code. DD-RSH-CAM's share of exact exchange falls from 100% at short range to 43% at long range, which is the inverse of the crystal's electronic permittivity, and is half way between at 0.4 Å.", "Only the nearest neighbours are listed, so longer bonds may be left out.", "In our tests on nine oxides of Zn, Cd or main-group metals, DD-RSH-CAM's gap was always wider than the measured one, by 0.7 eV on average. So this gap may be too wide, and levels may lie nearer one edge or both than is given.", "The remaining notes are on the crystal's structure and ground state.", "The gap in r²SCAN is typically 20 to 30% too narrow, by our tests."], "caution": "Some of these results are doubtful; see the notes after them.", "structure": {"cell": {"a": 9.721, "b": 17.09, "c": 9.37}, "sites": [["Mg", "8h", 0, 0.1624, 0.25], ["Al", "8k", 0.25, 0.25, 0.25], ["Al", "8l", 0.1916, 0.0508, 0], ["Si", "4a", 0, 0, 0.25], ["Si", "8l", 0.0781, 0.3071, 0], ["Si", "8l", 0.2381, 0.6355, 0], ["O", "8l", 0.0797, 0.6648, 0], ["O", "8l", 0.1851, 0.3774, 0], ["O", "8l", 0.2499, 0.5435, 0], ["O", "16m", 0.0836, 0.0625, 0.1511], ["O", "16m", 0.1028, 0.2524, 0.1413], ["O", "16m", 0.189, 0.1737, 0.3584]], "relaxed_in": "r²SCAN", "starting_structure": "a calculated one from the Materials Project"}, "values": {"host_band_gap_eV": 9.89, "stable_charges": null, "transition_levels": [{"charges": "+2/-1", "above_valence_band_eV": null, "below_conduction_band_eV": null}, {"charges": "-1/-2", "above_valence_band_eV": 4.24, "below_conduction_band_eV": 5.64}]}, "ground_state": {"method": "r²SCAN", "program": "our DFT code", "energy_above_hull_meV_per_atom": 0, "magnetic_order": "none"}, "notes_on_the_results": {"notes": ["As the Fermi level rises through the gap, the defect's charge seems to go from +2 to −1, then −2. (+2/−1) isn't settled: at a charge of +1, its electron might trap itself in so polar a crystal, and no distortion that would trap it was calculated. The charge of +2 may not be stable at all, since the state at a charge of 0 may lie lower. The charge of −1 may not be stable at all, since the state at a charge of +1 may lie lower. (−1/−2) lies 4.24 eV above the valence-band top and 5.64 eV below the conduction-band bottom.", "Counting from the valence-band top, the study from r²SCAN's energies, in HSE06's gap of 6.7 eV, has (0/−1) not settled; (−1/−2) at 3.08 eV. That puts (−1/−2) 3.65 eV below HSE06's conduction-band bottom. That study's energy at a charge of −1 isn't plain r²SCAN's, whose self-interaction tends to spread a carrier. The trapped hole's energy is taken from its orbital, as calculated in the same structure without that carrier.", "At a charge of −2, its 6 nearest O (at first 2.10 Å away) move about 0.2 Å outwards. At a charge of −1, with one unpaired electron and 81% of the atoms' spin on one O, its 6 nearest O (at first 2.10 Å away) move by 0.1 to 0.4 Å outwards. At a charge of +2, one O atom nearby moves 2.0 Å, into the empty site, and then has 2 O at 1.44 to 1.47 Å.", "At a charge of +2, DD-RSH-CAM leaves a force of 2.7 eV/Å, net of any in the perfect cell, on an atom, so that state might gain up to some tenths of an eV by relaxing. With self-interaction taken out, the study in r²SCAN traps a hole 3.08 eV from the valence-band top, at a charge of −1. Methods can differ by half an eV or more on such a carrier, even on one structure.", "At a charge of +2 at least one starting structure didn't settle, or rearranged the whole cell, and is left out. At a charge of 0 or above, the vacancy's holes can bond the anions around it in many ways. So further starting structures brought those anions together, or moved one towards the empty site. The most promising new structures, if any, were also relaxed in r²SCAN, and count where it finds them clearly lower. A still lower one isn't ruled out.", "These further numbers aren't settled. By DD-RSH-CAM's own states, at +2, −1 and −2, (+2/−1) lies 2.22 eV above the valence-band top.", "The remaining notes are on the crystal's structure and ground state.", "Learned potentials relaxed some other structures of this formula and put them higher, and DFT didn't calculate them, so one may still be lower."]}, "run_times": {"this_property": ["Our DFT code, r²SCAN DFPT permittivity and Born charges with their ground state (58 atoms, 16 k-points, further k-points of its own for the field's response): 41 s on 16 vCPUs (AMD EPYC).", "Our DFT code, RPA@r²SCAN dielectric matrix at one q-point with its ground state (58 atoms, 1 k-point, 3,247 empty bands, 100 eV screening cutoff): 3.2 min on 16 vCPUs (AMD EPYC).", "Our DFT code, DD-RSH-CAM single point (58 atoms, 8 k-points): 2.5 min on 32 vCPUs (AMD EPYC).", "Our DFT code, DD-RSH-CAM's screened stand-in single point with band energies (58 atoms, 8 k-points, bands at 1 k-point): 2.7 min on 32 vCPUs (AMD EPYC).", "Our DFT code, r²SCAN single point (58 atoms, 16 k-points): 33 s on 4 vCPUs (AMD EPYC).", "Our DFT code, HSE06 single point with band energies (58 atoms, 8 k-points, bands at 1 k-point): 2.2 min on 32 vCPUs (AMD EPYC).", "Our DFT code, r²SCAN single point with band energies (58 atoms, 3×3×3 k-mesh, bands at 4 k-points): 15 s on 16 vCPUs (AMD EPYC).", "Our DFT code, r²SCAN DFPT Γ-point phonons, permittivity and Born charges with their ground state (58 atoms, 16 k-points, further k-points of its own for the field's response): 4.8 min on 16 vCPUs (AMD EPYC).", "pydefect, finite-size charge corrections, 40 runs: 2 to 4 s each on 4 vCPUs, summing to 1.9 min.", "Its runs, timed or not, include those on the perfect crystal, and the semilocal search for the defect's structures."]}}